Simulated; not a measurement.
{"title": "On fluorinated anatase TiO₂(101), with 10.3 F per nm², one Ti atom takes 1 Cl in exchange for the surface's halide", "sort": "ligand exchange", "process": "A model of a step in thermal atomic layer etching. Materials and reagents are varied systematically, so this pair needn't be a known or workable etch.", "surface": "fluorinated anatase TiO₂(101), with 10.3 F per nm². The reacting atom is one of the top Ti atoms, chosen for its bonds to F. It starts with 4 O and 2 F as neighbours, of which 1 F is terminal.", "notation": "Each energy is that of its equation's right side less the left, so it's negative where energy is released. What isn't in square brackets is a gas.", "series": [{"series": "On fluorides and fluorinated surfaces, a metal atom takes 1 Cl in exchange for the surface's halide", "what_changes": "the surface", "here": "fluorinated anatase TiO₂(101), with 10.3 F per nm²"}, {"series": "On fluorinated anatase TiO₂(101), with 10.3 F per nm², one Ti atom takes 1 of an anionic ligand in exchange for the surface's halide", "what_changes": "the ligand", "here": "Cl"}, {"series": "On fluorinated anatase TiO₂(101), with 10.3 F per nm², one Ti atom takes one Cl after another", "what_changes": "their number", "here": 1}], "method": {"slab": "The slab was cut from the bulk crystal, with 4 corrugated layers, of which the lowest is held. Some of the top layer's O were each exchanged for two F, at places that were sought with the learned potential PET-MAD and ranked in r²SCAN+rVV10. Its back has the same ending, which is held too. For this record DFT relaxed all but the 42 held atoms of the slab's 156 (Ti₄₈O₈₄F₂₄), in a periodic cell of 11.33 by 10.25 Å at 90° (1.16 nm²) that is 35 Å high.", "dft": "Plane-wave PAW DFT in our DFT code, with a cutoff of 570 eV (around which the plane waves fade out), a 2×2 mesh of k-points shifted from Γ by 0.5 and 0.5 of a step, Gaussian smearing of 0.02 eV and a dipole correction. Each gas is one molecule in a box, at the same cutoff. Structures were converged on r²SCAN+rVV10's own forces, to 0.03 eV/Å unless a doubt says otherwise, by our optimiser, in which a learned potential only chooses the next point. Each energy is then a single point with a search for lower electronic states, magnetic ones included. The values in HSE06-D3(BJ), rev-vdW-DF2, RPBE and ωB97M-V are such single points on r²SCAN+rVV10's structures, and not those methods' own minima or saddles. RPBE has no dispersion term, so can put a state that dispersion binds, as it does a large adsorbed molecule, far too high.", "search": "Each changed surface was searched with the potential PET-MAD-S 1.6, learned from r²SCAN without spin, with D3(BJ) added, in 144 to 576 relaxations from random starts, short hot dynamics, ligands placed anew and hops of anions. Only forms in which every ligand is whole and bonded to the reacting atom, and no other metal atom has moved by over 1.6 Å, were counted. Those counts include a deeper search, from new starts and with more moves of anions, for the surface without its Ti atom and 4 F. The vacancy was also searched without the limit on moves, which found nothing over 0.1 eV below the given form. More starts were then made from these states' forms and their relatives' (with other ligands, or more or fewer, on this slab or a like one), and most were first relaxed and ranked with a second learned potential. Such a start led DFT to the given form of [the surface without its Ti atom and 4 F]. This record's counts and times leave out that ranking, and the starts that weren't kept. Molecules' shapes and spins were searched with the learned potential OrbMol-v2. DFT relaxed the lowest one or few of each, and its own lowest is given. A lower form may exist."}, "known_errors": ["This sort missed our check against the temperatures at which chlorosilanes and TiCl₄ begin to etch fluoride powders, which tests only an order. Over 17 cases, the energy of an atom's whole removal from one flat face in r²SCAN+rVV10 put 28 of 38 like pairs (74%) in the measured order, where the mark was 75% and chance gives 50%. Those cases rest on seven slabs, and no other ligand or sort of surface was tested.", "A search with twice the effort and another seed led DFT to a form of one of the changed surfaces over 0.1 eV lower in 11 of 46 repeated cases (by up to 1.33 eV). Those repeats were made without any deeper search. On halides, slabs with 1.5 to 2.1 times the atoms changed 12 cases' energies by 0.076 eV on average (2.1% of their mean size), and by at most 0.22. VASP, on the same structures and where it found the same total moments, changed 26 cases' energies by 0.035 eV on average (1.3% of their mean size), and by at most 0.18. A finer k-mesh changed 24 cases' energies by 0.007 eV on average (0.2% of their mean size), and by at most 0.08.", "With two or more ligands on the atom, one search alone can miss a far lower form. ", "Molecules and crystals passed our check of the changes between like cases, against measured or tabulated enthalpies, which include the vibrations that these energies lack. r²SCAN+rVV10's mean errors, with their shares of the enthalpies' mean size, were 0.17 eV (5%) for 19 sublimations of halides, 0.10 eV (9%) for 13 gaseous dimers and adducts, 0.31 eV (33%) for 9 gas reactions that each exchange two to four F for Cl (half of it from InF₃ alone) and 0.33 eV (35%) for 4 reactions that form gaseous acetylacetonates. In the first two groups its values mostly lie above the enthalpies. On r²SCAN+rVV10's structures the four shares were 4, 8, 50 and 52% in HSE06-D3(BJ); 11, 10, 39 and 46% in rev-vdW-DF2; 43, 42, 41 and 53% in RPBE; 4, 5, 35 and 24% in ωB97M-V.", "Energies are electronic ones, extrapolated to no smearing, with no zero-point, thermal or entropy terms and no spin–orbit coupling. They hold for this slab and coverage, and the slab's size wasn't varied for this case.", "These are differences between minima. No barrier was calculated, nor any decomposition of the ligands, and each gas is the one written molecule, though some would condense or form larger ones."], "values": [{"quantity": "energy to take up the last ligand from its acid", "definition": "[the starting surface] + HCl → [the surface with 1 Cl on its Ti atom and 1 F fewer] + HF", "eV": {"r²SCAN+rVV10": 0.21, "HSE06-D3(BJ)": 0.09, "rev-vdW-DF2": 0.18, "RPBE": 0.31, "ωB97M-V": 0.24}, "agreement": "The 4 methods with dispersion agree on the sign, and span 0.15 eV, or 71% of r²SCAN+rVV10's value. RPBE, without dispersion, has the same sign as r²SCAN+rVV10."}, {"quantity": "energy for the atom to leave with its ligands", "definition": "[the surface with 1 Cl on its Ti atom and 1 F fewer] → [the surface without its Ti atom and 4 F] + TiF₃Cl", "eV": {"r²SCAN+rVV10": 3.52, "HSE06-D3(BJ)": 3.63, "rev-vdW-DF2": 2.84, "RPBE": 1.06, "ωB97M-V": 3.5}, "agreement": "The 4 methods with dispersion agree on the sign, and span 0.79 eV, or 22% of r²SCAN+rVV10's value. RPBE, without dispersion, has the same sign as r²SCAN+rVV10."}, {"quantity": "energy for the atom to leave as its plain halide", "definition": "[the starting surface] → [the surface without its Ti atom and 4 F] + TiF₄", "eV": {"r²SCAN+rVV10": 3.5, "HSE06-D3(BJ)": 3.53, "rev-vdW-DF2": 2.78, "RPBE": 1.11, "ωB97M-V": 3.47}, "agreement": "The 4 methods with dispersion agree on the sign, and span 0.75 eV, or 21% of r²SCAN+rVV10's value. RPBE, without dispersion, has the same sign as r²SCAN+rVV10."}, {"quantity": "energy of the whole removal from this site", "definition": "[the starting surface] + HCl → [the surface without its Ti atom and 4 F] + TiF₃Cl + HF", "eV": {"r²SCAN+rVV10": 3.73, "HSE06-D3(BJ)": 3.72, "rev-vdW-DF2": 3.02, "RPBE": 1.37, "ωB97M-V": 3.74}, "agreement": "The 4 methods with dispersion agree on the sign, and span 0.72 eV, or 19% of r²SCAN+rVV10's value. RPBE, without dispersion, has the same sign as r²SCAN+rVV10."}, {"quantity": "energy to take up the last ligand from another reagent", "definition": "[the starting surface] + SiCl₄ → [the surface with 1 Cl on its Ti atom and 1 F fewer] + SiFCl₃", "eV": {"r²SCAN+rVV10": -0.33, "HSE06-D3(BJ)": -0.34, "rev-vdW-DF2": -0.3, "RPBE": -0.15, "ωB97M-V": -0.28}, "agreement": "The 4 methods with dispersion agree on the sign, and span 0.06 eV, or 18% of r²SCAN+rVV10's value. RPBE, without dispersion, has the same sign as r²SCAN+rVV10."}, {"quantity": "energy of the whole removal from this site by that reagent", "definition": "[the starting surface] + SiCl₄ → [the surface without its Ti atom and 4 F] + TiF₃Cl + SiFCl₃", "eV": {"r²SCAN+rVV10": 3.19, "HSE06-D3(BJ)": 3.28, "rev-vdW-DF2": 2.54, "RPBE": 0.91, "ωB97M-V": 3.22}, "agreement": "The 4 methods with dispersion agree on the sign, and span 0.74 eV, or 23% of r²SCAN+rVV10's value. RPBE, without dispersion, has the same sign as r²SCAN+rVV10."}], "notes": ["Around the vacancy, 1 of the surface's own O has changed site. That state's energy includes this, on which the methods can differ much."], "states": {"about": "All of these are r²SCAN+rVV10's, unless a key names another method. An atom's number is its place in the cell, and a bonded neighbour is any atom within about 1.3 times the sum of the covalent radii. A slab's gap and edges are those of the whole thin slab at its k-points, surface states and underside included, so they aren't the material's own. Those points omit Γ, so they can overstate even the slab's gap, and serve only to compare states. Where a molecule has no bound empty level, its LUMO is a state of its box. The dipole is the whole cell's, and is positive where its positive end is on top. Numbers differ from state to state. Positions are those of the reacting atom, its ligands and their bonded neighbours, or of the atoms around a vacancy, with the vacuum along +z.", "each": [{"state": "the starting surface", "formula": "Ti₄₈O₈₄F₂₄", "bonded_neighbours_Å": {"Ti144": "F156 1.75, F150 1.99, O138 1.93, O137 1.93, O131 1.97, O118 2.07"}, "bonds_that_tie_it_to_the_surface_Å": {"Ti144": [1.93, 1.93, 1.97, 1.99, 2.07]}, "bader_charges_e": {"Ti144": 2.42}, "gap_eV": {"r²SCAN+rVV10": 2.98, "HSE06-D3(BJ)": 4.13}, "band_edges_from_the_vacuum_eV": {"r²SCAN+rVV10": {"highest_filled": -9.61, "lowest_empty": -6.63}, "HSE06-D3(BJ)": {"highest_filled": -10.48, "lowest_empty": -6.35}}, "dipole_e_Å": -0.02, "positions_Å": "O118 7.54 7.32 17.61; O131 7.54 4.38 18.50; O137 9.43 5.88 19.04; O138 5.65 5.88 19.03; Ti144 7.54 6.17 19.33; F150 7.54 8.07 19.91; F156 7.54 5.75 21.02"}, {"state": "the surface with 1 Cl on its Ti atom and 1 F fewer", "formula": "Ti₄₈O₈₄ClF₂₃", "other_starts_relaxed_by_dft_lie_higher_by_eV": [0.15], "bonded_neighbours_Å": {"Ti144": "O138 1.93, O137 1.93, O131 1.96, O118 2.08, F150 1.99, Cl156 2.19"}, "bonds_that_tie_it_to_the_surface_Å": {"Ti144": [1.93, 1.93, 1.96, 1.99, 2.08]}, "ligands'_bonds_to_metal_atoms_Å": ["Cl: Cl156–Ti144 2.19"], "rise_from_its_starting_place_Å": 0.02, "bader_charges_e": {"Ti144": 2.32, "Cl156": -0.46}, "gap_eV": {"r²SCAN+rVV10": 2.68, "HSE06-D3(BJ)": 3.64}, "band_edges_from_the_vacuum_eV": {"r²SCAN+rVV10": {"highest_filled": -9.23, "lowest_empty": -6.55}, "HSE06-D3(BJ)": {"highest_filled": -9.9, "lowest_empty": -6.26}}, "dipole_e_Å": 0.04, "positions_Å": "O118 7.54 7.32 17.62; O131 7.54 4.39 18.50; O137 9.43 5.89 19.03; O138 5.66 5.89 19.03; Ti144 7.54 6.16 19.34; F150 7.54 8.07 19.91; Cl156 7.54 5.59 21.46"}, {"state": "HCl", "formula": "HCl", "bonded_neighbours_Å": {"H1": "Cl2 1.28"}, "bader_charges_e": {"H1": 0.29, "Cl2": -0.29}}, {"state": "HF", "formula": "HF", "bonded_neighbours_Å": {"H1": "F2 0.92"}, "bader_charges_e": {"H1": 0.72, "F2": -0.72}}, {"state": "the surface without its Ti atom and 4 F", "formula": "Ti₄₇O₈₄F₂₀", "other_starts_relaxed_by_dft_lie_higher_by_eV": [0.09, 0.11, 0.27], "bonded_neighbours_Å": {"F151": "Ti123 1.98, Ti141 2.00", "O138": "Ti121 1.79, Ti140 1.85", "O118": "Ti124 1.79, Ti108 1.86", "O131": "Ti123 1.77, Ti121 1.84", "Ti123": "O131 1.77, O111 1.88, O115 1.97, O130 2.08, F151 1.98, F147 1.98", "Ti124": "O114 1.78, O118 1.79, O129 1.93, O127 1.93, O135 2.14", "Ti140": "O120 1.80, O137 1.84, O138 1.85, O134 1.94, O128 2.07", "Ti141": "F148 1.76, F151 2.00, F144 2.04, O134 1.86, O130 1.89, O117 2.06"}, "gap_eV": {"r²SCAN+rVV10": 2.94, "HSE06-D3(BJ)": 4.1}, "dipole_e_Å": 0.5, "positions_Å": "O118 18.85 7.41 17.59; Ti123 9.31 3.95 18.30; Ti124 18.87 9.12 18.12; O131 7.54 3.99 18.49; O138 16.89 5.73 19.19; Ti140 15.12 6.24 19.05; Ti141 11.41 6.06 19.31; F151 9.44 5.80 19.01"}, {"state": "TiF₃Cl", "formula": "TiClF₃", "bonded_neighbours_Å": {"Ti1": "F4 1.74, F2 1.74, F3 1.74, Cl5 2.18"}, "bader_charges_e": {"Ti1": 2.33, "F2": -0.6, "F3": -0.6, "F4": -0.6, "Cl5": -0.53}, "homo_lumo_gap_eV": {"r²SCAN+rVV10": 4.93, "HSE06-D3(BJ)": 6.1}, "positions_Å": "Ti1 8.25 8.12 8.34; F2 9.15 6.70 7.88; F3 6.78 7.63 9.15; F4 9.21 9.08 9.43; Cl5 7.76 9.29 6.56"}, {"state": "TiF₄", "formula": "TiF₄", "bonded_neighbours_Å": {"Ti1": "F4 1.75, F5 1.75, F3 1.75, F2 1.75"}, "bader_charges_e": {"Ti1": 2.42, "F5": -0.61}}, {"state": "SiCl₄", "formula": "SiCl₄", "bonded_neighbours_Å": {"Si1": "Cl3 2.02, Cl2 2.02, Cl5 2.02, Cl4 2.02"}, "bader_charges_e": {"Si1": 3.03, "Cl5": -0.76}}, {"state": "SiFCl₃", "formula": "SiCl₃F", "bonded_neighbours_Å": {"Si1": "F2 1.57, Cl3 2.01, Cl4 2.01, Cl5 2.01"}, "bader_charges_e": {"Si1": 3.14, "F2": -0.86, "Cl5": -0.76}}]}, "run_times": ["r²SCAN+rVV10 relaxation in our DFT code, with the learned potential PET-MAD choosing the steps, 11 runs (151 to 156 atoms): 128 to 523 s each on 16 vCPUs (AMD EPYC, AMD EPYC 9755, Intel Xeon).", "r²SCAN+rVV10 single point in our DFT code, with a search for lower electronic states, 11 runs (151 to 156 atoms): 358 to 902 s each on 16 vCPUs (AMD EPYC, AMD EPYC 9755, Intel Xeon).", "search for low forms with the learned potential PET-MAD and D3(BJ), 5 runs (151 to 156 atoms): 1,284 to 4,584 s each on 16 vCPUs (AMD EPYC, Intel Xeon).", "search for low forms with the learned potential PET-MAD and D3(BJ) (156 atoms): 3,564 s on 32 vCPUs (AMD EPYC).", "rev-vdW-DF2 single point in our DFT code, with a search for lower electronic states, 4 runs (151 to 156 atoms): 239 to 424 s each on 16 vCPUs (AMD EPYC 9755, Intel Xeon).", "RPBE single point in our DFT code, with a search for lower electronic states, 4 runs (151 to 156 atoms): 233 to 353 s each on 16 vCPUs (AMD EPYC, AMD EPYC 9755, Intel Xeon).", "HSE06-D3(BJ) single point in our DFT code, with a search for lower electronic states, 2 runs (156 atoms): 43 to 48 s each on one H200.", "ωB97M-V single point in our DFT code, with a search for lower electronic states, 2 runs (156 atoms): 125 to 149 s each on one H200.", "search for a molecule's low forms with the learned potential OrbMol-v2, 6 runs (2 to 5 atoms): 9 to 18 s each on 8 vCPUs (AMD EPYC, Intel Xeon).", "r²SCAN+rVV10 relaxation of a molecule in our DFT code, with the learned potential OrbMol-v2 choosing the steps, 6 runs (2 to 5 atoms): 12 to 35 s each on 16 vCPUs (AMD EPYC, Intel Xeon).", "r²SCAN+rVV10 single point of a molecule in our DFT code, with a search for lower electronic states, 6 runs (2 to 5 atoms): 31 to 82 s each on 8 vCPUs (AMD EPYC).", "rev-vdW-DF2 single point of a molecule in our DFT code, with a search for lower electronic states, 6 runs (2 to 5 atoms): 18 to 45 s each on 8 vCPUs (AMD EPYC).", "RPBE single point of a molecule in our DFT code, with a search for lower electronic states, 6 runs (2 to 5 atoms): 9 to 25 s each on 8 vCPUs (AMD EPYC).", "HSE06-D3(BJ) single point of a molecule in our DFT code, with a search for lower electronic states, 4 runs (2 to 5 atoms): 17 to 28 s each on 8 vCPUs (AMD EPYC).", "ωB97M-V single point of a molecule in our DFT code, with a search for lower electronic states, 4 runs (2 to 5 atoms): 60 to 99 s each on 8 vCPUs (AMD EPYC).", "HSE06-D3(BJ) single point in our DFT code, with a search for lower electronic states, 2 runs (151 atoms): 55 s each on one H100.", "ωB97M-V single point in our DFT code, with a search for lower electronic states, 2 runs (151 atoms): 136 to 137 s each on one H100.", "HSE06-D3(BJ) single point of a molecule in our DFT code, with a search for lower electronic states, 2 runs (5 atoms): 11 to 14 s each on one H200.", "ωB97M-V single point of a molecule in our DFT code, with a search for lower electronic states, 2 runs (5 atoms): 10 to 17 s each on one H200."]}